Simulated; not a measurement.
{"formula": "Y2MgMnO6", "space_group": "P2_1/c", "property": "electric field gradients and quadrupole couplings", "method": {"name": "r²SCAN+U (U = 1.7 eV on Mn)", "program": "dft", "known_error": "In our tests on 74 crystals, none a known magnet or with a U, 83 quadrupole couplings lay typically 10% from the measured ones, but small ones can be far off, and in four salts with nearly degenerate d orbitals Fe's Mössbauer splittings were mostly 1.6 to 3 times too large."}, "notes": ["The gradients are for atoms at rest. Vzz is the tensor's principal value of largest size. A coupling is the size of eQVzz/h, for the isotope's tabulated quadrupole moment Q (Stone, IAEA, INDC(NDS)-0833, 2021). A site's number counts its element's sites in the structure's order.", "The gradients are those of the magnetic state, whose order, uneven filling of the orbitals or slight distortion can give a site a gradient or an asymmetry that the structure's symmetry forbids. Where it makes a site's atoms differ, the largest is given. An NQR line leaves out the hyperfine field of that order, which would split it.", "The remaining notes are on the crystal's structure and ground state.", "In our tests on oxides, the gap in r²SCAN with a U missed measured ones by 0.5 eV on average, and was about as often too wide as too narrow.", "r²SCAN+U can choose the wrong magnetic order, or give one to a crystal that really has none."], "caution": "The crystal's structure or ground state is in some doubt; see the notes after the results.", "structure": {"cell": {"a": 5.242, "b": 5.521, "c": 9.165, "beta": 124.85}, "sites": [["Y", "4e", 0.2319, 0.0665, 0.7488], ["Mg", "2a", 0, 0, 0], ["Mn", "2d", 0.5, 0, 0.5], ["O", "4e", 0.1545, 0.1888, 0.4489], ["O", "4e", 0.2595, 0.7093, 0.444], ["O", "4e", 0.3629, 0.0355, 0.2594]], "relaxed_in": "r²SCAN+U (U = 1.7 eV on Mn)", "starting_structure": "a calculated one from the Alexandria database"}, "values": {"sites": {"Y": {"Vzz_1e21_V_per_m2": -7.38, "asymmetry": 0.27}, "Mg": {"Vzz_1e21_V_per_m2": -0.37, "asymmetry": 0.78, "isotope": "25Mg", "quadrupole_coupling_size_MHz": 1.79, "highest_NQR_line_MHz": 0.491}, "Mn": {"Vzz_1e21_V_per_m2": 1.2, "asymmetry": 0.34, "Vzz_axis": "towards a neighbouring O", "isotope": "55Mn", "quadrupole_coupling_size_MHz": 9.55, "highest_NQR_line_MHz": 2.8}, "O1": {"Vzz_1e21_V_per_m2": 5.68, "asymmetry": 0.46, "isotope": "17O", "quadrupole_coupling_size_MHz": 3.51, "highest_NQR_line_MHz": 1.01}, "O2": {"Vzz_1e21_V_per_m2": 6.25, "asymmetry": 0.51, "isotope": "17O", "quadrupole_coupling_size_MHz": 3.87, "highest_NQR_line_MHz": 1.11}, "O3": {"Vzz_1e21_V_per_m2": 6.02, "asymmetry": 0.2, "isotope": "17O", "quadrupole_coupling_size_MHz": 3.73, "highest_NQR_line_MHz": 1.11}}}, "ground_state": {"method": "r²SCAN+U", "program": "dft", "energy_above_hull_meV_per_atom": 0, "magnetic_order": "ferromagnetic", "kind_of_order_is_decided_in_this_method": false}, "notes_on_the_results": {"notes": ["By Löwdin's projections, Mn's d orbitals hold 4.98 electrons, and dxy + dx²−y² − (dxz + dyz)/2 − dz² is +0.01, with z along the axis of Vzz. These counts move charge from anions to cations, so they compare only between sites with like neighbours, and to about 0.03 electron. A positive imbalance makes Vzz more positive, but uneven p orbitals, which aren't counted, often outweigh it.", "The remaining notes are on the crystal's structure and ground state.", "The magnetic order is undecided, since the lowest states are too close to rank with confidence.", "The gap depends on the order: in r²SCAN+U and on the same k-points, another state, with opposed spins and no net moment, has a gap that is 0.16 eV wider."]}, "run_times": {"this_property": ["r²SCAN+U single point with electric field gradients (20 atoms, 192 k-points, spin-polarised): 29 s on 16 vCPUs (AMD EPYC).", "r²SCAN+U single point (20 atoms, 192 k-points, spin-polarised): 36 s on 16 vCPUs (AMD EPYC).", "Together these used 17 vCPU-minutes."]}}